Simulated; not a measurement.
{"formula": "CuAlS2", "space_group": "I-42d", "property": "the elastic constants, and the bulk, shear and Young's moduli, in a hybrid", "method": {"name": "small strains in a hybrid, starting from the crystal as relaxed in HSEsol", "program": "dft", "run_in": "HSEsol", "as_run": ["The DFT code strained the relaxed crystal in HSEsol. Its stresses are corrected for a coarse k-mesh by runs of r²SCAN."], "in_general": "The crystal is strained slightly along each independent direction, in the hybrid that relaxed it and its own magnetic order. Each cell's atoms are relaxed on a coarse k-mesh, and r²SCAN's change of stress on a fine one corrects for that, except in a magnetic or correlated insulator, or where a strain nearly closes r²SCAN's gap. The moduli are Hill's means at 0 K. The DFT code relaxes the crystal and each strained cell's atoms, and gives the stresses. Our own scripts combine them and fit the constants."}, "notes": ["The DFT code strained the relaxed crystal in HSEsol. Its stresses are corrected for a coarse k-mesh by runs of r²SCAN."], "values": {"bulk_modulus_in_GPa": 89, "shear_modulus_in_GPa": 37, "Young's_modulus_in_GPa": 98}, "structure": {"cell": {"a": 5.28, "c": 10.417}, "sites": [["Cu", "4a", 0, 0, 0], ["Al", "4b", 0, 0, 0.5], ["S", "8d", 0.2578, 0.25, 0.125]], "relaxed_in": "HSEsol", "starting_structure": "a measured one from the Crystallography Open Database"}, "notes_on_the_results": {"notes": ["Elastic constants in GPa (atoms relaxed under strains of about 1%, x along a and y in the plane of a and b): C₁₁ = 119, C₁₂ = 71.4, C₁₃ = 75.2, C₃₃ = 124, C₄₄ = 51.3, C₆₆ = 50.6.", "A polycrystal, by Hill's mean: bulk modulus 89.3 GPa, shear modulus 37.2 GPa, Young's modulus 98.0 GPa, Poisson's ratio 0.32.", "Held at the hybrid's lattice and not its own, and with its atoms relaxed, r²SCAN gives a bulk modulus of 93.1 GPa and a shear modulus of 38.2 GPa."]}, "run_times": {"this_calculation": ["r²SCAN relaxation in a fixed cell for the elastic constants, 3 runs (8 atoms, 147 k-points): from 17 s (3 steps) to 46 s (5 steps) on 4 vCPUs, summing to 98 s.", "r²SCAN relaxation in a fixed cell for the elastic constants, 2 runs (8 atoms, 147 k-points, 5 steps): 18 to 19 s each on 16 vCPUs (Intel Xeon).", "HSEsol relaxation in a fixed cell for the elastic constants, 4 runs (8 atoms, 32 k-points): from 23 s (2 steps) to 3.6 min (3 steps) on 16 vCPUs (AMD EPYC), summing to 5.9 min.", "r²SCAN single point for the elastic constants, 8 runs (8 atoms): from 3 s (32 k-points) to 12 s (147 k-points) on 4 vCPUs (AMD EPYC), summing to 73 s.", "Together these used 1.9 vCPU-hours."]}}